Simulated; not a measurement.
{"formula": "Cs3Pb2PaTe6", "space_group": "C2/m", "property": "relaxed structure and formation energy", "method": {"name": "r²SCAN+rVV10", "program": "dft", "known_error": "On compounds of Pa to Cm in our tests, with or without rVV10, it missed over 50 measured formation enthalpies by 0.07 to 0.08 eV per atom and 147 volumes by 2.2% on average. Its competing phases and elements may have used any of our builds. Put on one zero, their energies agreed within 0.13 meV per atom in nine of ten, but about one magnetic run in fifty ended in another state."}, "notes": ["A learned potential took the relaxation's first steps, and DFT finished it. No distortion of lower symmetry was looked for, except any that an order of spins or orbitals brings, so the crystal may be unstable against one.", "The values with spin–orbit coupling rest on a further run, with no atom moved. All the others leave it out. With Pa to Cm we haven't tested the coupling's effect on the formation energy against measurement, and it can differ much between functionals and between programs.", "The hull is built from a list of measured and predicted phases of these elements, in the same method. Most of those were relaxed by a learned potential and then loosely by DFT, which in a few left the potential's cell as it was.", "In our tests the cohesive energies of Th to Cm missed by up to 1 eV per atom.", "Without spin–orbit coupling, which lowers free atoms of Tl, Pb, Bi and Po, the cohesive energy is too high.", "A label such as Cs1 counts that element's sites, in the structure's order.", "The formation energy is relative to bcc Cs, fcc Pb, tetragonal Pa and trigonal Te.", "Our list of phases has no other structure of this formula, so none was compared.", "Few compounds of Pa have been made, so a missing competing phase is likelier than usual.", "Protactinium has no stable isotope, so this crystal is radioactive.", "Without spin–orbit coupling, the gap in r²SCAN+rVV10 of a compound of Pb, Bi or Po can be far wider than the real one, as it is in PbTe and Bi₂Te₃.", "With spin–orbit coupling a gap in r²SCAN+rVV10 is usually too narrow, so it needn't be nearer the real one than the gap without."], "values": {"formation_energy_eV_per_atom": -1.032, "energy_above_hull_meV_per_atom": 0, "cohesive_energy_eV_per_atom": 3.57, "band_gap_eV": 1.3, "gap_is_direct": false, "least_direct_gap_eV": 1.32, "density_g_per_cm3": 6.09, "volume_Å3_per_atom": 41.11, "magnetic_order": "none", "formation_energy_with_spin_orbit_eV_per_atom": -1.007, "band_gap_with_spin_orbit_eV": 1.12, "least_direct_gap_with_spin_orbit_eV": 1.19, "dimensions_of_bonding": 3, "is_polar": false, "nearest_neighbours_Å": {"Pa–Te": 3.02, "Pb–Te": 3.25, "Cs–Te": 3.75}, "neighbours": {"Cs1": "6 Te (4 at 3.75 and 2 at 3.91 Å) [CsTe₆ octahedron, angles 71 to 109°]", "Cs2": "6 Te (2 at 3.75, 2 at 3.80 and 2 at 3.84 Å)", "Pb": "6 Te (2 at 3.25 and 4 at 3.27 Å) [PbTe₆ octahedron, angles 80 to 96°]", "Pa": "6 Te (4 at 3.02 and 2 at 3.03 Å) [PaTe₆ octahedron]", "Te1": "1 Pa at 3.03 Å, 2 Pb at 3.27 Å and 3 Cs (2 at 3.80 and 1 at 3.91 Å)", "Te2": "1 Pa at 3.02 Å, 2 Pb at 3.25 and 3.27 Å and 3 Cs (2 at 3.75 and 1 at 3.84 Å)"}, "lowest_mixture_of_other_formulas": [{"formula": "Cs2PaTe3", "space_group": "P2_1/c", "share_of_atoms": 0.5, "formation_energy_eV_per_atom": -1.298, "structure_is_by_analogy": true}, {"formula": "PbTe", "space_group": "Fm-3m", "share_of_atoms": 0.333, "formation_energy_eV_per_atom": -0.489, "structure_is_from": "the Materials Project"}, {"formula": "Cs2Te2", "space_group": "Pbam", "share_of_atoms": 0.167, "formation_energy_eV_per_atom": -1.103, "structure_is_from": "the Materials Project"}], "energy_above_that_mixture_meV_per_atom": -36}, "structure": {"cell": {"a": 8.096, "b": 13.961, "c": 9.125, "beta": 106.93}, "sites": [["Cs", "2a", 0, 0, 0], ["Cs", "4g", 0, 0.3225, 0], ["Pb", "4h", 0, 0.1648, 0.5], ["Pa", "2d", 0, 0.5, 0.5], ["Te", "4i", 0.2567, 0, 0.6978], ["Te", "8j", 0.2188, 0.3444, 0.6919]], "relaxed_in": "r²SCAN+rVV10", "before_relaxation": {"source": "a calculated one from the Alexandria database", "space_group": "C2/m", "cell": {"a": 8.209, "b": 14.189, "c": 9.198, "beta": 107.2}, "sites": [["Cs", "2a", 0, 0, 0], ["Cs", "4g", 0, 0.3249, 0], ["Pb", "4h", 0, 0.1653, 0.5], ["Pa", "2d", 0, 0.5, 0.5], ["Te", "4i", 0.2569, 0, 0.694], ["Te", "8j", 0.2178, 0.3453, 0.6905]]}}, "notes_on_the_results": {"notes": ["Through its 6 Te, Pb shares edges with 3 Pb and 3 Pa. Through its 6 Te, Pa shares edges with 6 Pb. That count leaves out Cs.", "No moments survive from a start with parallel spins.", "The band gap is indirect, from a point near k = (0.06, 0, −0.34) to the zone-boundary point k = (0, 1, 0.5). The least direct gap lies at a point near k = (0.05, 0, −0.38). Here k is in the reciprocal axes of the conventional cell."]}, "run_times": {"relaxation_and_ground_state": ["The learned potential PET-MAD, first guess at the structure, which DFT may not use (12 atoms): 14 s on 4 vCPUs (AMD EPYC).", "r²SCAN+rVV10 single point, 2 runs (12 atoms): 18 s (16 k-points) and 47 s (3×3×3 k-mesh, spin-polarised) on 4 vCPUs (Intel Xeon).", "r²SCAN+rVV10 relaxation, 2 runs (12 atoms): 8 s (100 k-points, 2 steps) and 11 s (3×3×3 k-mesh, 6 steps) on 16 vCPUs.", "r²SCAN+rVV10 single point with band energies, 4 runs (12 atoms, 3×3×3 k-mesh): from 11 s (bands at 64 k-points) to 26 s (bands at 76 k-points) on 16 vCPUs, summing to 69 s.", "r²SCAN+rVV10+SOC single point with band energies, 2 runs (12 atoms, 16 k-points): 9 s (bands at 11 k-points) and 16 s (with a search for the band edges over many further k-points) on 16 vCPUs (AMD EPYC).", "Together these used 35 vCPU-minutes."]}}